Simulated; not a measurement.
{"formula": "Pu2Os3Si", "space_group": "R-3m", "property": "orbital make-up of the electronic states", "method": {"name": "r²SCAN, with Löwdin's projections of the states", "program": "our DFT code", "known_error": "In our tests on 61 crystals, our DFT code and VASP agreed within 0.05 eV on a centre and 1 point on a share nine times in ten, but another choice of orbitals often changes a share by 10 to 60% of itself, and typically moves a centre by 0.1 eV, or by 0.3 for an early metal's d and 0.7 for a metal's p."}, "notes": ["Our DFT code projects the states on free atoms' orbitals, made orthogonal by Löwdin's method, and our own script averages over energy, so counts and shares are approximate.", "A shell's centre is the mean energy of the middle 80% of its filled states, over all its element's atoms, and its marks are the means around their 10% and 90% points. Its count includes its share of the bonds, so a formally empty shell has one too.", "Energies are from the Fermi level, and states are counted down to −12 eV, or −17 for Pu 6d and Si 3p. A shell may have gaps between its marks, so its centre is a mean and needn't be a level. Weight in a distant band can pull a mark far out, and the centre too.", "In reality the 5f states of Pu are much changed by spin–orbit coupling and by correlation, which are left out, so their figures are only a rough guide.", "Densities of states are of both spins, and are converged to about 5%, except beside narrow peaks and in dips. Those at the Fermi level are averaged over about 0.1 eV, so beside a steep edge they take in its tail.", "The rest of the states lies in shells that aren't named, such as most elements' outer s, or in no orbital, as between the atoms. Most metals' empty p shells aren't projected on, so their neighbours' counts and shares take in part of that weight.", "The d shell of Pu is wide enough to take in part of the neighbours' states, so its weight in the filled states and at the Fermi level can be too high.", "These states are calculated without spin–orbit coupling, which would split Os 5d.", "The remaining notes are on the crystal's structure and ground state.", "A partly filled 5f shell has several states in r²SCAN, and a calculation can end in one that is up to 0.1 eV per atom above the lowest, with another gap and another ranking of the magnetic orders. In our tests, r²SCAN's volumes for metals with moments on plutonium ran from 6% too small to 10% too large.", "The ground state's moments on plutonium are the spins alone, without the orbital moments that spin–orbit coupling brings. The real moments on plutonium, and their order, may be quite different, and in many such metals they vanish.", "DFT can miss strong correlation in the 5f bands of plutonium, so the real states at the Fermi level may be quite different.", "r²SCAN can give a metal moments that are too large, or that the real one lacks, and can choose the wrong order."], "structure": {"cell": {"a": 5.485, "c": 12.059}, "sites": [["Pu", "6c", 0, 0, 0.376], ["Os", "9d", 0.5, 0, 0.5], ["Si", "3a", 0, 0, 0]], "relaxed_in": "r²SCAN", "starting_structure": "a calculated one from the Alexandria database"}, "values": {"filled_shells": {"Pu 6d": {"electrons_per_atom": 2.6, "centre_eV": -3.22, "lower_mark_eV": -6.8, "upper_mark_eV": -0.8}, "Pu 5f": {"electrons_per_atom": 5.2, "centre_eV": -1.46, "lower_mark_eV": -2.7, "upper_mark_eV": -0.3}, "Os 5d": {"electrons_per_atom": 6.9, "centre_eV": -2.85, "lower_mark_eV": -5.2, "upper_mark_eV": -0.7}, "Si 3p": {"electrons_per_atom": 2.6, "centre_eV": -4.2, "lower_mark_eV": -6.6, "upper_mark_eV": -1.4}}, "states_at_the_fermi_level_per_eV_per_atom": 1.51, "mean_states_per_eV_per_atom_in_ranges_from_the_fermi_level": {"−1.5 to 0 eV": 1.32, "−0.3 to 0 eV": 1.19, "0 to 0.3 eV": 1.77, "0 to 1.5 eV": 1.1}, "shares_at_the_fermi_level_percent": {"Pu 5f": 60, "Os 5d": 25, "Pu 6d": 8, "Si 3p": 2, "the rest": 5}, "states_at_the_fermi_level_per_eV_per_atom_of_its_element": {"Pu 6d": 0.37, "Pu 5f": 2.73, "Os 5d": 0.77, "Si 3p": 0.15}}, "ground_state": {"method": "r²SCAN", "program": "our DFT code", "energy_above_hull_meV_per_atom": 46, "magnetic_order": "ferrimagnetic"}, "notes_on_the_results": {"notes": ["Within 1.5 eV of the Fermi level the density of states, per eV and atom and averaged over about 0.1 eV, is highest (1.85) at −1.45 eV. Within 1.5 eV of the Fermi level it is lowest (0.57) at +1.30 eV."]}, "run_times": {"this_property": ["Our DFT code, r²SCAN single point with density of states (6 atoms, 8×8×8 k-mesh, 15×15×15 k-mesh for the density of states, spin-polarised): 26 s on 16 vCPUs (AMD EPYC)."]}}